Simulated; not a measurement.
{"material": "amorphous SiO₂/largely crystalline HfO₂ with an oxide layer of 50% Ga and 50% Y", "family": "dipole layers between amorphous silica and largely crystalline hafnia", "design": {"dopant": "Ga", "codopant": "Y", "share": 50}, "added_cations_1e14_per_cm2": {"Ga": 3.63, "Y": 3.63}, "method": "Learned potentials made this structure. NEP89 quenched the two films, and PET-MAD relaxed them, and then, with every mass set to 25 u, melted the middle of the stack at 5000 K, held it at 3200 K for 4.5 ps, cooled it to 1400 K in 9 ps and then to 100 K, and relaxed it. r²SCAN at 500 eV (PAW, Γ point, dipole correction) then relaxed it for up to 12 steps, towards 0.12 eV/Å. Atoms tagged 0 stayed where the potentials put them, and those tagged 2 moved as one body. The undoped stacks' and crystalline oxides' values were calculated beforehand in the DFT code, with the same PAW files. A threshold shift is the vacuum step of a blank, which is the same stack with a layer of HfO₂, less this stack's.", "check_against_measurements": "This method missed its check: for six elements, differences between mean shifts were 0.32 V off, where 0.25 was allowed and predicting no change gives 0.44. That supports a large change's direction, and not its size. The other quantities are unchecked. No measured shift was compared for Ga. Measured with Y alone, in other stacks: −0.14 V for 0.1 nm of its oxide, and −0.22 V for 0.7 nm (Zheng et al., IEEE Transactions on Electron Devices, 2022).", "limits": "There is no silicon channel, gate metal or fixed charge, and the layer was put at the interface by hand. The potentials have no explicit long-range electrostatics. PET-MAD's energies favour large dipoles more than r²SCAN's do, so it probably exaggerates differences between layers. The slab's free faces can set its gap. The melt's height is fixed by an assumed volume for each oxide, which the added thickness mostly repeats.", "note": "This is one small glass. Its step scatters from glass to glass by 0.6 to 1.2 V, depending on the layer, so only the mean of many is a prediction. A state's shares are as the DFT code divides it among the atoms, and another division would give other shares.", "zero_of_the_shifts": "The blank only adds HfO₂ to HfO₂, which should shift nothing, yet its vacuum step lies 0.26 ± 0.05 V from that of the stack with no layer, for an unknown cause. So the zero of these shifts is unsure by about that much, and those from the blank were mostly more negative than the measured ones. This layer's mean shift is negative from the blank and positive from the stack with no layer, so the calculation doesn't show which way it moves a threshold.", "threshold_shift_of_all_cells_V": {"mean": -0.249, "standard_error": 0.071, "cells": 126, "mean_from_the_stack_with_no_layer": 0.009}, "r2SCAN": {"vacuum_step_hafnia_less_silica_eV": -1.364, "slab_gap_eV": 4.43, "highest_filled_state_shares": {"O": 0.94, "Si": 0.0, "Hf": 0.03, "Ga": 0.02, "Y": 0.0}, "lowest_empty_state_shares": {"O": 0.37, "Si": 0.0, "Hf": 0.57, "Ga": 0.04, "Y": 0.02}, "threshold_shift_V": -0.412, "largest_force_left_eV_per_angstrom": 0.074, "dopants": {"Ga": {"effective_coordination_number": 4.65, "oxygen_bond_angstrom": 1.903, "share_of_its_oxygens_on_Si": 0.12, "share_of_its_oxygens_on_Hf": 0.82}, "Y": {"effective_coordination_number": 5.15, "oxygen_bond_angstrom": 2.256, "share_of_its_oxygens_on_Si": 0.55, "share_of_its_oxygens_on_Hf": 0.5}}, "Si_O_Si_bridges": 43, "oxygens_on_one_Si": 10, "O_O_bonds": 0}, "structure_from_the_learned_potentials": {"cell_angstrom": [10.5, 10.5, 29.0], "elements": "O O Si O Si Si Si O O O O Si O O O O O O O Si O Si O Si O Si Si O O Si O Si O O O O O Si O O Si O Si Si O O Si O O O O Si Si O O O Si O Si O O O O O O O O Si O Si Si O O O O O Hf O O Hf Hf Hf O O Hf O O O O O Hf O O Hf Hf Hf Hf O O O O O Hf O Hf O O O Hf O O O O O O O Hf Hf Hf Hf Hf O Hf Hf O O O O O O Hf O O Hf O O O Hf O O Hf O O O O O Ga O Y Y O O O Ga O O O Y Ga Y O O Ga O", "tags": "10101110010010010110101010010010010000111011101000000100111001110110001011212111111121122221121212111121122121122222111111212111111121111221111111111111111111111111", "positions_angstrom": [[3.635, 1.236, 9.864], [4.858, 1.587, 7.535], [4.866, 6.676, 9.453], [4.294, 5.002, 6.613], [0.248, 4.571, 11.31], [3.531, 1.748, 11.394], [10.281, 9.022, 14.191], [9.667, 4.363, 6.018], [8.791, 8.791, 8.161], [6.971, 0.204, 11.257], [9.619, 6.216, 7.681], [8.195, 3.984, 6.639], [3.917, 5.75, 10.392], [8.882, 0.385, 5.067], [7.023, 5.058, 6.282], [9.09, 0.459, 9.674], [2.601, 3.229, 5.802], [6.63, 1.147, 13.758], [7.523, 2.539, 10.395], [2.325, 1.642, 5.903], [0.999, 10.112, 14.275], [7.65, 1.052, 5.912], [2.114, 1.538, 12.036], [9.894, 7.629, 8.418], [6.294, 5.959, 12.943], [5.708, 5.776, 6.87], [1.197, 8.036, 6.142], [10.361, 8.434, 12.662], [0.794, 8.129, 7.739], [0.125, 5.529, 6.587], [5.85, 7.314, 10.581], [8.999, 10.402, 8.167], [2.305, 1.253, 7.506], [10.275, 4.415, 16.826], [0.942, 1.291, 5.16], [7.701, 0.554, 7.464], [5.988, 5.991, 8.458], [3.509, 1.893, 8.413], [4.619, 1.009, 12.378], [10.274, 5.976, 11.898], [3.122, 4.697, 11.309], [0.524, 9.231, 5.289], [6.871, 6.42, 11.503], [6.04, 0.157, 12.57], [0.428, 3.797, 12.744], [8.339, 3.732, 8.235], [1.509, 4.504, 13.836], [3.242, 3.494, 8.422], [4.696, 9.592, 6.979], [5.389, 7.23, 6.209], [7.774, 2.646, 5.86], [4.857, 0.524, 6.277], [4.173, 8.086, 6.886], [7.47, 5.181, 10.581], [3.883, 7.493, 8.38], [3.593, 0.827, 5.294], [8.18, 3.902, 9.849], [8.827, 9.751, 14.331], [9.699, 7.433, 11.589], [1.544, 5.079, 7.247], [6.196, 0.616, 5.379], [9.73, 3.891, 10.317], [3.982, 3.325, 11.396], [10.062, 7.628, 10.027], [0.556, 6.672, 5.521], [9.211, 1.365, 12.137], [1.678, 4.57, 10.579], [10.387, 0.167, 5.646], [2.803, 8.039, 6.026], [2.924, 4.26, 7.017], [8.244, 1.151, 10.89], [10.269, 0.291, 7.257], [5.068, 2.703, 20.644], [8.497, 1.008, 21.117], [6.123, 4.472, 22.11], [7.582, 9.775, 19.502], [1.848, 6.218, 23.087], [5.048, 6.202, 20.7], [2.012, 2.744, 17.455], [1.69, 6.241, 19.278], [9.929, 6.224, 15.978], [3.994, 7.742, 17.281], [7.696, 1.028, 17.461], [8.518, 8.009, 21.118], [9.533, 0.969, 22.864], [7.774, 6.182, 19.502], [4.374, 4.124, 15.363], [6.121, 0.971, 22.117], [8.319, 2.719, 23.211], [3.178, 7.97, 23.048], [7.011, 6.224, 21.491], [5.408, 4.706, 17.987], [0.831, 5.655, 14.673], [1.848, 9.715, 23.09], [4.102, 7.977, 21.159], [7.011, 2.72, 21.492], [1.483, 2.704, 19.465], [8.317, 6.213, 23.207], [5.694, 7.72, 18.497], [7.555, 2.798, 19.418], [9.961, 9.737, 18.534], [0.617, 7.919, 19.877], [9.535, 4.47, 22.852], [1.944, 10.036, 17.431], [6.586, 3.005, 17.658], [3.174, 0.967, 23.038], [0.096, 2.711, 22.148], [3.058, 7.981, 19.198], [7.011, 9.721, 21.495], [8.604, 4.408, 21.069], [2.578, 6.226, 21.174], [8.316, 9.715, 23.217], [0.096, 6.217, 22.151], [0.095, 9.715, 22.16], [6.12, 7.971, 22.118], [0.808, 4.464, 23.924], [4.106, 4.452, 21.189], [4.09, 0.962, 21.195], [6.614, 9.437, 17.747], [9.204, 4.531, 18.91], [3.611, 4.186, 17.269], [8.288, 6.256, 14.916], [9.533, 7.97, 22.86], [9.151, 7.962, 19.146], [3.176, 4.471, 23.036], [9.844, 1.742, 15.418], [3.043, 1.019, 19.331], [2.585, 9.698, 21.209], [10.138, 6.405, 18.187], [3.067, 4.32, 19.342], [1.478, 9.73, 19.361], [5.06, 9.733, 20.661], [0.808, 0.97, 23.933], [9.068, 0.949, 19.165], [6.844, 2.786, 15.613], [3.297, 0.776, 15.593], [2.709, 6.052, 17.441], [1.847, 2.716, 23.085], [0.807, 7.964, 23.932], [8.007, 7.895, 17.41], [7.955, 0.942, 15.333], [0.551, 0.943, 19.988], [9.991, 2.621, 18.524], [2.583, 2.703, 21.247], [7.767, 4.746, 17.311], [4.723, 2.253, 17.334], [0.524, 2.887, 16.278], [8.099, 7.461, 11.878], [0.443, 1.573, 13.3], [7.03, 8.15, 14.454], [3.242, 8.277, 15.583], [4.652, 9.774, 17.603], [6.739, 9.858, 15.798], [3.527, 0.761, 17.518], [0.027, 8.082, 15.462], [1.706, 3.157, 14.748], [5.722, 6.804, 16.092], [4.694, 2.059, 14.72], [6.703, 6.299, 17.841], [6.422, 5.039, 14.939], [0.58, 4.566, 19.767], [5.804, 9.187, 13.091], [2.246, 9.741, 15.575], [2.749, 5.024, 12.889]]}, "structure_after_r2SCAN": {"cell_angstrom": [10.5, 10.5, 29.0], "elements": "O O Si O Si Si Si O O O O Si O O O O O O O Si O Si O Si O Si Si O O Si O Si O O O O O Si O O Si O Si Si O O Si O O O O Si Si O O O Si O Si O O O O O O O O Si O Si Si O O O O O Hf O O Hf Hf Hf O O Hf O O O O O Hf O O Hf Hf Hf Hf O O O O O Hf O Hf O O O Hf O O O O O O O Hf Hf Hf Hf Hf O Hf Hf O O O O O O Hf O O Hf O O O Hf O O Hf O O O O O Ga O Y Y O O O Ga O O O Y Ga Y O O Ga O", "tags": "10101110010010010110101010010010010000111011101000000100111001110110001011212111111121122221121212111121122121122222111111212111111121111221111111111111111111111111", "positions_angstrom": [[3.656, 1.176, 9.827], [4.858, 1.587, 7.535], [4.884, 6.682, 9.447], [4.294, 5.002, 6.613], [0.326, 4.436, 11.258], [3.654, 1.7, 11.349], [10.498, 8.885, 14.114], [9.667, 4.363, 6.018], [8.791, 8.791, 8.161], [7.08, 0.104, 11.155], [9.619, 6.216, 7.681], [8.195, 3.984, 6.639], [3.957, 5.73, 10.369], [8.882, 0.385, 5.067], [7.023, 5.058, 6.282], [9.18, 0.493, 9.647], [2.601, 3.229, 5.802], [6.766, 0.958, 13.662], [7.563, 2.515, 10.435], [2.325, 1.642, 5.903], [1.225, 9.967, 14.152], [7.65, 1.052, 5.912], [2.264, 1.519, 12.045], [9.894, 7.629, 8.418], [6.399, 5.914, 12.885], [5.708, 5.776, 6.87], [1.197, 8.036, 6.142], [10.559, 8.256, 12.608], [0.794, 8.129, 7.739], [0.125, 5.529, 6.587], [5.907, 7.293, 10.56], [8.999, 10.402, 8.167], [2.305, 1.253, 7.506], [10.516, 4.292, 16.699], [0.942, 1.291, 5.16], [7.701, 0.554, 7.464], [5.988, 5.991, 8.458], [3.509, 1.893, 8.413], [4.762, 0.938, 12.282], [10.299, 5.839, 11.79], [3.208, 4.618, 11.248], [0.524, 9.231, 5.289], [6.948, 6.391, 11.446], [6.144, 0.02, 12.458], [0.514, 3.684, 12.698], [8.339, 3.732, 8.235], [1.624, 4.385, 13.766], [3.242, 3.494, 8.422], [4.696, 9.592, 6.979], [5.389, 7.23, 6.209], [7.774, 2.646, 5.86], [4.857, 0.524, 6.277], [4.173, 8.086, 6.886], [7.569, 5.172, 10.529], [3.883, 7.493, 8.38], [3.593, 0.827, 5.294], [8.238, 3.851, 9.844], [9.06, 9.641, 14.176], [9.791, 7.326, 11.554], [1.544, 5.079, 7.247], [6.196, 0.616, 5.379], [9.799, 3.757, 10.269], [4.118, 3.273, 11.3], [10.105, 7.61, 10.008], [0.556, 6.672, 5.521], [9.27, 1.318, 12.142], [1.758, 4.448, 10.535], [10.387, 0.167, 5.646], [2.803, 8.039, 6.026], [2.924, 4.26, 7.017], [8.318, 1.123, 10.879], [10.269, 0.291, 7.257], [5.396, 2.525, 20.446], [8.81, 0.836, 20.936], [6.44, 4.296, 21.932], [7.903, 9.597, 19.325], [2.165, 6.043, 22.909], [5.365, 6.022, 20.525], [2.295, 2.585, 17.309], [1.98, 6.083, 19.12], [10.077, 6.113, 15.878], [4.274, 7.573, 17.084], [7.94, 0.857, 17.3], [8.824, 7.837, 20.948], [9.85, 0.794, 22.686], [8.063, 5.996, 19.344], [4.607, 3.996, 15.213], [6.439, 0.796, 21.939], [8.636, 2.544, 23.033], [3.495, 7.794, 22.87], [7.328, 6.048, 21.314], [5.689, 4.541, 17.81], [0.957, 5.571, 14.556], [2.166, 9.54, 22.912], [4.42, 7.802, 20.965], [7.329, 2.545, 21.314], [1.796, 2.533, 19.316], [8.634, 6.038, 23.029], [5.962, 7.563, 18.374], [7.887, 2.642, 19.234], [10.27, 9.568, 18.364], [0.912, 7.758, 19.738], [9.852, 4.294, 22.674], [2.23, 9.867, 17.27], [6.862, 2.842, 17.496], [3.491, 0.792, 22.86], [0.414, 2.536, 21.97], [3.344, 7.815, 19.027], [7.329, 9.546, 21.317], [8.921, 4.23, 20.9], [2.893, 6.049, 20.998], [8.634, 9.54, 23.04], [0.413, 6.042, 21.973], [0.413, 9.54, 21.982], [6.438, 7.796, 21.941], [1.126, 4.289, 23.746], [4.425, 4.277, 21.016], [4.41, 0.787, 21.025], [6.895, 9.251, 17.587], [9.509, 4.359, 18.725], [3.874, 4.028, 17.115], [8.485, 6.149, 14.743], [9.851, 7.794, 22.682], [9.454, 7.813, 18.989], [3.493, 4.296, 22.858], [10.045, 1.596, 15.33], [3.354, 0.846, 19.16], [2.907, 9.531, 21.035], [10.431, 6.254, 18.06], [3.372, 4.141, 19.182], [1.782, 9.558, 19.2], [5.384, 9.564, 20.474], [1.125, 0.794, 23.756], [9.374, 0.779, 18.982], [7.091, 2.65, 15.457], [3.556, 0.62, 15.433], [2.99, 5.888, 17.288], [2.164, 2.541, 22.907], [1.124, 7.788, 23.754], [8.294, 7.689, 17.259], [8.162, 0.78, 15.182], [0.844, 0.78, 19.825], [10.309, 2.435, 18.296], [2.914, 2.523, 21.079], [8.035, 4.61, 17.126], [4.998, 2.1, 17.157], [0.729, 2.72, 16.227], [8.189, 7.418, 11.862], [0.564, 1.448, 13.249], [7.194, 7.992, 14.241], [3.487, 8.11, 15.405], [4.937, 9.602, 17.418], [7.009, 9.66, 15.648], [3.813, 0.592, 17.345], [0.22, 7.97, 15.404], [1.863, 3.048, 14.669], [5.95, 6.682, 15.969], [4.912, 1.947, 14.578], [6.961, 6.136, 17.724], [6.658, 4.9, 14.835], [0.875, 4.386, 19.589], [5.889, 9.049, 12.95], [2.512, 9.588, 15.408], [2.851, 4.918, 12.821]]}, "run_times": ["melt and quench of 2 cells with the learned potential PET-MAD, 64 runs (164 atoms): 1,965 to 5,488 s each on 4 vCPUs (AMD EPYC, Intel Xeon).", "r²SCAN relaxation, 127 runs (164 atoms): 103 to 983 s each on 16 vCPUs (AMD EPYC, Intel Xeon).", "HSE06 single point, 4 runs (164 atoms): 441 to 606 s each on 16 vCPUs (AMD EPYC)."]}